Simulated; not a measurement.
{"formula": "Na2C2O4N8·3H2O", "space_group": "C2", "property": "infrared spectrum", "method": {"name": "r²SCAN, from the harmonic vibrations at Γ and the Born charges", "program": "dft", "known_error": "In our tests of r²SCAN on 200 measured infrared and Raman lines of 41 crystals, half of the frequencies were within 1.6% and nine in ten within 7%, soft ones worst, but no intensity was compared with a measurement."}, "notes": ["By symmetry, the optical modes are 36A + 36B, seen in both Raman and infrared spectra.", "Only a few kinds of bond are examined in naming a mode's motion, so it may also stretch others.", "The lines are at their harmonic, transverse frequencies. Stability away from Γ wasn't calculated. Intensities are areas, averaged over directions and for a mole of the formula as it's written. A relative one has the largest as 100. Brackets give the direction of the field that is absorbed. Only the main shares of the kinetic energy are given.", "Harmonic stretches of bonds to H lie several per cent above the real ones.", "The remaining notes are on the crystal's structure and ground state.", "The gap in r²SCAN is typically 20 to 30% too narrow, by our tests."], "values": {"infrared_active_lines": 72, "strongest_line_cm-1": 1302, "its_intensity_km_per_mol": 5307, "total_intensity_km_per_mol": 20106, "highest_polar_longitudinal_frequency_cm-1": 3712, "lines": [{"frequency_cm-1": 66, "symmetry": "B (⊥ b)", "relative_intensity": 0, "raman_active": true, "kinetic_energy": "O 70%, N 23%", "motion": "bends C₂O₄N₈ groups"}, {"frequency_cm-1": 86, "symmetry": "B (⊥ b)", "relative_intensity": 0, "raman_active": true, "kinetic_energy": "N 68%, O 19%", "motion": "turns C₂O₄N₈ groups"}, {"frequency_cm-1": 88, "symmetry": "B (⊥ b)", "relative_intensity": 0, "raman_active": true, "kinetic_energy": "O 56%, N 22%, Na 20%"}, {"frequency_cm-1": 99, "symmetry": "B (⊥ b)", "relative_intensity": 0, "raman_active": true, "kinetic_energy": "O 60%, N 33%", "motion": "turns C₂O₄N₈ groups"}, {"frequency_cm-1": 106, "symmetry": "A (∥ b)", "relative_intensity": 0, "raman_active": true, "kinetic_energy": "O 74%, N 19%", "motion": "turns C₂O₄N₈ groups"}, {"frequency_cm-1": 114, "symmetry": "B (⊥ b)", "relative_intensity": 0, "raman_active": true, "kinetic_energy": "N 55%, O 31%"}, {"frequency_cm-1": 116, "symmetry": "A (∥ b)", "relative_intensity": 0, "raman_active": true, "kinetic_energy": "O 56%, Na 30%"}, {"frequency_cm-1": 127, "symmetry": "A (∥ b)", "relative_intensity": 0, "raman_active": true, "kinetic_energy": "O 90%", "motion": "bends C₂O₄N₈ groups"}, {"frequency_cm-1": 133, "symmetry": "B (⊥ b)", "relative_intensity": 0, "raman_active": true, "kinetic_energy": "O 46%, N 31%, Na 19%"}, {"frequency_cm-1": 140, "symmetry": "A (∥ b)", "relative_intensity": 0, "raman_active": true, "kinetic_energy": "O 48%, Na 34%"}, {"frequency_cm-1": 160, "symmetry": "B (⊥ b)", "relative_intensity": 0, "raman_active": true, "kinetic_energy": "Na 71%, O 19%"}, {"frequency_cm-1": 160, "symmetry": "A (∥ b)", "relative_intensity": 0, "raman_active": true, "kinetic_energy": "N 62%, O 16%, C 16%", "motion": "bends C₂O₄N₈ groups"}, {"frequency_cm-1": 175, "symmetry": "A (∥ b)", "relative_intensity": 0, "raman_active": true, "kinetic_energy": "O 45%, Na 42%"}, {"frequency_cm-1": 181, "symmetry": "B (⊥ b)", "relative_intensity": 0, "raman_active": true, "kinetic_energy": "O 61%, Na 22%", "motion": "shifts H₂O groups"}, {"frequency_cm-1": 185, "symmetry": "A (∥ b)", "relative_intensity": 0, "raman_active": true, "kinetic_energy": "O 49%, Na 35%"}, {"frequency_cm-1": 191, "symmetry": "B (⊥ b)", "relative_intensity": 0, "raman_active": true, "kinetic_energy": "N 49%, O 42%", "motion": "bends C₂O₄N₈ groups"}, {"frequency_cm-1": 197, "symmetry": "A (∥ b)", "relative_intensity": 0, "raman_active": true, "kinetic_energy": "Na 42%, O 38%, N 15%"}, {"frequency_cm-1": 200, "symmetry": "B (⊥ b)", "relative_intensity": 3, "raman_active": true, "kinetic_energy": "O 69%", "motion": "shifts H₂O groups"}, {"frequency_cm-1": 208, "symmetry": "B (⊥ b)", "relative_intensity": 0, "raman_active": true, "kinetic_energy": "Na 48%, O 47%"}, {"frequency_cm-1": 213, "symmetry": "A (∥ b)", "relative_intensity": 3, "raman_active": true, "kinetic_energy": "O 67%, Na 19%", "motion": "shifts H₂O groups"}, {"frequency_cm-1": 224, "symmetry": "B (⊥ b)", "relative_intensity": 0, "raman_active": true, "kinetic_energy": "O 77%", "motion": "shifts H₂O groups"}, {"frequency_cm-1": 232, "symmetry": "A (∥ b)", "relative_intensity": 0, "raman_active": true, "kinetic_energy": "O 68%, Na 24%", "motion": "shifts H₂O groups"}, {"frequency_cm-1": 267, "symmetry": "B (⊥ b)", "relative_intensity": 0, "raman_active": true, "kinetic_energy": "O 58%, N 30%", "motion": "bends C₂O₄N₈ groups"}, {"frequency_cm-1": 273, "symmetry": "B (⊥ b)", "relative_intensity": 1, "raman_active": true, "kinetic_energy": "O 49%, Na 45%"}, {"frequency_cm-1": 279, "symmetry": "A (∥ b)", "relative_intensity": 0, "raman_active": true, "kinetic_energy": "O 50%, Na 41%"}, {"frequency_cm-1": 336, "symmetry": "A (∥ b)", "relative_intensity": 0, "raman_active": true, "kinetic_energy": "O 45%, N 44%", "motion": "bends C₂O₄N₈ groups"}, {"frequency_cm-1": 383, "symmetry": "A (∥ b)", "relative_intensity": 0, "raman_active": true, "kinetic_energy": "N 98%", "motion": "bends C₂O₄N₈ groups"}, {"frequency_cm-1": 412, "symmetry": "A (∥ b)", "relative_intensity": 0, "raman_active": true, "kinetic_energy": "O 59%, N 35%", "motion": "bends C₂O₄N₈ groups"}, {"frequency_cm-1": 443, "symmetry": "A (∥ b)", "relative_intensity": 0, "raman_active": true, "kinetic_energy": "N 74%, C 23%", "motion": "bends C₂O₄N₈ groups"}, {"frequency_cm-1": 450, "symmetry": "B (⊥ b)", "relative_intensity": 0, "raman_active": true, "kinetic_energy": "N 50%, O 29%, C 17%", "motion": "bends C₂O₄N₈ groups"}, {"frequency_cm-1": 465, "symmetry": "B (⊥ b)", "relative_intensity": 10, "raman_active": true, "kinetic_energy": "H 92%", "motion": "turns H₂O groups"}, {"frequency_cm-1": 524, "symmetry": "B (⊥ b)", "relative_intensity": 0, "raman_active": true, "kinetic_energy": "H 74%", "motion": "turns H₂O groups"}, {"frequency_cm-1": 543, "symmetry": "B (⊥ b)", "relative_intensity": 3, "raman_active": true, "kinetic_energy": "O 43%, N 28%, H 25%", "motion": "bends C₂O₄N₈ groups"}, {"frequency_cm-1": 550, "symmetry": "A (∥ b)", "relative_intensity": 13, "raman_active": true, "kinetic_energy": "H 89%", "motion": "turns H₂O groups"}, {"frequency_cm-1": 575, "symmetry": "B (⊥ b)", "relative_intensity": 3, "raman_active": true, "kinetic_energy": "C 73%, N 25%", "motion": "bends C₂O₄N₈ groups"}, {"frequency_cm-1": 615, "symmetry": "B (⊥ b)", "relative_intensity": 0, "raman_active": true, "kinetic_energy": "H 83%", "motion": "turns H₂O groups"}, {"frequency_cm-1": 617, "symmetry": "A (∥ b)", "relative_intensity": 0, "raman_active": true, "kinetic_energy": "H 93%", "motion": "turns H₂O groups"}, {"frequency_cm-1": 673, "symmetry": "B (⊥ b)", "relative_intensity": 0, "raman_active": true, "kinetic_energy": "N 87%", "motion": "bends C₂O₄N₈ groups"}, {"frequency_cm-1": 702, "symmetry": "B (⊥ b)", "relative_intensity": 3, "raman_active": true, "kinetic_energy": "H 95%", "motion": "turns H₂O groups"}, {"frequency_cm-1": 703, "symmetry": "A (∥ b)", "relative_intensity": 0, "raman_active": true, "kinetic_energy": "H 72%", "motion": "turns H₂O groups"}, {"frequency_cm-1": 739, "symmetry": "A (∥ b)", "relative_intensity": 0, "raman_active": true, "kinetic_energy": "H 88%", "motion": "turns H₂O groups"}, {"frequency_cm-1": 747, "symmetry": "B (⊥ b)", "relative_intensity": 7, "raman_active": true, "kinetic_energy": "H 91%", "motion": "turns H₂O groups"}, {"frequency_cm-1": 758, "symmetry": "A (∥ b)", "relative_intensity": 0, "raman_active": true, "kinetic_energy": "O 41%, N 28%, H 27%", "motion": "bends C₂O₄N₈ groups"}, {"frequency_cm-1": 760, "symmetry": "B (⊥ b)", "relative_intensity": 0, "raman_active": true, "kinetic_energy": "N 84%", "motion": "bends C₂O₄N₈ groups"}, {"frequency_cm-1": 771, "symmetry": "A (∥ b)", "relative_intensity": 0, "raman_active": true, "kinetic_energy": "N 69%, O 23%", "motion": "bends C₂O₄N₈ groups"}, {"frequency_cm-1": 776, "symmetry": "A (∥ b)", "relative_intensity": 0, "raman_active": true, "kinetic_energy": "N 71%, O 21%", "motion": "bends C₂O₄N₈ groups"}, {"frequency_cm-1": 787, "symmetry": "B (⊥ b)", "relative_intensity": 0, "raman_active": true, "kinetic_energy": "O 58%, N 39%", "motion": "bends C₂O₄N₈ groups"}, {"frequency_cm-1": 836, "symmetry": "A (∥ b)", "relative_intensity": 0, "raman_active": true, "kinetic_energy": "C 56%, N 43%", "motion": "bends C₂O₄N₈ groups"}, {"frequency_cm-1": 902, "symmetry": "A (∥ b)", "relative_intensity": 0, "raman_active": true, "kinetic_energy": "N 81%", "motion": "stretches C–N symmetrically"}, {"frequency_cm-1": 920, "symmetry": "B (⊥ b)", "relative_intensity": 0, "raman_active": true, "kinetic_energy": "N 76%, O 22%", "motion": "bends C₂O₄N₈ groups"}, {"frequency_cm-1": 1024, "symmetry": "A (∥ b)", "relative_intensity": 0, "raman_active": true, "kinetic_energy": "N 46%, C 33%, O 20%"}, {"frequency_cm-1": 1049, "symmetry": "B (⊥ b)", "relative_intensity": 15, "raman_active": true, "kinetic_energy": "N 99%", "motion": "stretches C–N"}, {"frequency_cm-1": 1068, "symmetry": "A (∥ b)", "relative_intensity": 1, "raman_active": true, "kinetic_energy": "N 57%, O 30%", "motion": "stretches N–N"}, {"frequency_cm-1": 1088, "symmetry": "B (⊥ b)", "relative_intensity": 18, "raman_active": true, "kinetic_energy": "O 47%, N 41%"}, {"frequency_cm-1": 1298, "symmetry": "A (∥ b)", "relative_intensity": 0, "raman_active": true, "kinetic_energy": "N 73%, C 19%"}, {"frequency_cm-1": 1302, "symmetry": "B (⊥ b)", "relative_intensity": 100, "raman_active": true, "kinetic_energy": "N 93%"}, {"frequency_cm-1": 1340, "symmetry": "A (∥ b)", "relative_intensity": 0, "raman_active": true, "kinetic_energy": "N 60%, C 27%"}, {"frequency_cm-1": 1380, "symmetry": "B (⊥ b)", "relative_intensity": 5, "raman_active": true, "kinetic_energy": "N 50%, C 33%, O 17%"}, {"frequency_cm-1": 1394, "symmetry": "A (∥ b)", "relative_intensity": 0, "raman_active": true, "kinetic_energy": "N 56%, C 41%", "motion": "stretches C–N antisymmetrically"}, {"frequency_cm-1": 1396, "symmetry": "B (⊥ b)", "relative_intensity": 2, "raman_active": true, "kinetic_energy": "N 49%, C 35%"}, {"frequency_cm-1": 1423, "symmetry": "A (∥ b)", "relative_intensity": 18, "raman_active": true, "kinetic_energy": "N 72%, O 22%", "motion": "stretches N–O antisymmetrically"}, {"frequency_cm-1": 1474, "symmetry": "B (⊥ b)", "relative_intensity": 15, "raman_active": true, "kinetic_energy": "C 64%, N 34%", "motion": "stretches C–N antisymmetrically"}, {"frequency_cm-1": 1501, "symmetry": "A (∥ b)", "relative_intensity": 2, "raman_active": true, "kinetic_energy": "N 88%", "motion": "stretches N–N"}, {"frequency_cm-1": 1611, "symmetry": "B (⊥ b)", "relative_intensity": 3, "raman_active": true, "kinetic_energy": "H 92%", "motion": "bends H₂O groups"}, {"frequency_cm-1": 1625, "symmetry": "A (∥ b)", "relative_intensity": 0, "raman_active": true, "kinetic_energy": "H 93%", "motion": "bends H₂O groups"}, {"frequency_cm-1": 1688, "symmetry": "A (∥ b)", "relative_intensity": 2, "raman_active": true, "kinetic_energy": "H 93%", "motion": "bends H₂O groups"}, {"frequency_cm-1": 3496, "symmetry": "A (∥ b)", "relative_intensity": 15, "raman_active": true, "kinetic_energy": "H 96%", "motion": "stretches O–H symmetrically"}, {"frequency_cm-1": 3520, "symmetry": "B (⊥ b)", "relative_intensity": 30, "raman_active": true, "kinetic_energy": "H 93%", "motion": "stretches O–H antisymmetrically"}, {"frequency_cm-1": 3553, "symmetry": "B (⊥ b)", "relative_intensity": 35, "raman_active": true, "kinetic_energy": "H 95%", "motion": "stretches O–H"}, {"frequency_cm-1": 3559, "symmetry": "A (∥ b)", "relative_intensity": 14, "raman_active": true, "kinetic_energy": "H 95%", "motion": "stretches O–H"}, {"frequency_cm-1": 3696, "symmetry": "A (∥ b)", "relative_intensity": 26, "raman_active": true, "kinetic_energy": "H 93%", "motion": "stretches O–H"}, {"frequency_cm-1": 3701, "symmetry": "B (⊥ b)", "relative_intensity": 21, "raman_active": true, "kinetic_energy": "H 93%", "motion": "stretches O–H"}]}, "structure": {"cell": {"a": 8.803, "b": 12.433, "c": 6.102, "beta": 129.2}, "sites": [["Na", "4c", 0.2286, 0, 0.5855], ["C", "4c", 0.1064, 0.2753, 0.4206], ["O", "2a", 0, 0.5868, 0], ["O", "4c", 0.0937, 0.9613, 0.8202], ["O", "4c", 0.1599, 0.7394, 0.8611], ["O", "4c", 0.2474, 0.1152, 0.2826], ["N", "4c", 0.0524, 0.3721, 0.4602], ["N", "4c", 0.0564, 0.1808, 0.4633], ["N", "4c", 0.2097, 0.2928, 0.3265], ["N", "4c", 0.2353, 0.7123, 0.7481], ["H", "4c", 0.0571, 0.6347, 0.9425], ["H", "4c", 0.1342, 0.8866, 0.8726], ["H", "4c", 0.1565, 1.0028, 0.9919]], "relaxed_in": "r²SCAN", "starting_structure": "a measured one from the Crystallography Open Database"}, "ground_state": {"method": "r²SCAN", "program": "dft", "energy_above_hull_meV_per_atom": 477, "magnetic_order": "none"}, "notes_on_the_results": {"notes": ["The Born charges, as means over directions and each element's atoms, are 1.12 for Na, 1.11 for C, −1.17 for O, 0.02 for N and 0.59 for H. A line's dipole needn't follow from the mean Born charges, since their principal values run from −0.36 to 3.03 for C, from −3.46 to −0.34 for O, from −3.50 to 4.58 for N and from 0.18 to 1.37 for H."]}, "run_times": {"this_property": ["r²SCAN DFPT Γ-point phonons, permittivity and Born charges with their ground state (25 atoms, 60 k-points, further k-points of its own for the field's response): 83 s on 16 vCPUs (AMD EPYC)."]}}